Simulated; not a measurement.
{"formula": "Ca2CdSb2", "space_group": "Pnma", "property": "refractive index and optical absorption", "method": {"name": "r²SCAN+rVV10 by independent particles, moved to HSE06's gap, without excitons, local fields, phonons or spin–orbit coupling", "program": "dft", "known_error": "In our tests on 54 crystals with direct gaps over 1.2 eV, it missed the refractive index measured below the gap by 3% on average, while Abbe numbers were about a quarter too high, and absorption near the edge was often only half the measured."}, "notes": ["If p, d or f levels of Sb form a band edge, spin–orbit coupling mixes them, which can brighten a weak or forbidden transition, though not one that parity forbids, and can shrink the spread between polarisations.", "The remaining notes are on the crystal's structure and ground state.", "Without spin–orbit coupling, a narrow gap in r²SCAN+rVV10 of a compound of Sb, Te, Hg or Tl can be too wide as well as too narrow.", "With spin–orbit coupling a gap in r²SCAN+rVV10 is usually too narrow, so it needn't be nearer the real one than the gap without."], "caution": "Some of these results are doubtful; see the notes after them.", "structure": {"cell": {"a": 7.263, "b": 4.609, "c": 17.493}, "sites": [["Ca", "4c", 0.0365, 0.25, 0.2273], ["Ca", "4c", 0.2242, 0.25, 0.4466], ["Cd", "4c", 0.1359, 0.25, 0.6513], ["Sb", "4c", 0.2455, 0.25, 0.071], ["Sb", "4c", 0.2436, 0.25, 0.8166]], "relaxed_in": "r²SCAN+rVV10", "starting_structure": "a measured one from the Crystallography Open Database"}, "values": {"refractive_index_at_long_wavelengths": 3.33, "electronic_permittivity": 11.1, "refractive_index_at_589_nm": 4.4, "refractive_index_at_589_nm_by_polarisation": {"along a": 4.13, "along b": 4.34, "along c": 4.72}, "birefringence_at_long_wavelengths": 0.162, "birefringence_at_589_nm": 0.589, "abbe_number": null, "onset_of_direct_absorption_at_1_per_μm_eV": 1.32, "onset_above_band_gap_eV": 0.55, "onset_of_direct_absorption_at_10_per_μm_eV": 2.17, "direct_absorption_at_589_nm_per_μm": 7.3, "efficiency_of_an_ideal_solar_cell_0.5_μm_thick_by_direct_absorption_percent": 16.3}, "ground_state": {"method": "r²SCAN+rVV10", "program": "dft", "energy_above_hull_meV_per_atom": 0, "magnetic_order": "none"}, "notes_on_the_results": {"notes": ["Every transition is moved up by 0.19 eV, which makes the least direct gap 0.78 eV, as in HSE06. That is also its band gap.", "The transition across r²SCAN+rVV10's least direct gap, at Γ, is forbidden or nearly so: its Kane energy 2|p|²/m is under 0.01 eV. The first transition at that point whose mean Kane energy is 1 eV or more lies 0.50 eV higher.", "Direct absorption that is under 1 per μm, but can still matter in a thick piece, begins at the least direct gap of 0.78 eV.", "Some polarisation reaches 1 per μm at 1.04 eV, and at 1.78 eV all of them do, a spread of 0.74 eV. By axis, it is first reached at 1.04 eV along a, 1.78 eV along b and 1.31 eV along c.", "Up to 8 eV, the mean ε₂, smoothed by 0.1 eV, has a peak of 21 at 3.0 eV.", "Light of 589 nm lies above the direct gap, so the index there is the real part of a complex one, which we haven't tested and which can change fast with the wavelength. The mean index rises by 0.7086 from 656 to 486 nm, for an Abbe number of 4.8, which doesn't count, since the crystal absorbs at or near those wavelengths.", "Sunlight (AM1.5G) offers 56.0 mA/cm² above the band gap of 0.78 eV, of which a film 500 nm thick on a mirror, with no reflection at its front, absorbs 36.6. With only the radiative loss of a perfect absorber with that gap, a film's efficiency would be 16.3%.", "Spin–orbit coupling, which is left out, narrows the least direct gap by 0.16 eV, and may move the onsets by as much. The absorption at 589 nm could then be much stronger.", "The onsets share the error of HSE06's gap. In our tests on 27 semiconductors to which it gave under 1 eV, HSE06 missed the measured gap by 0.2 eV on average.", "The remaining notes are on the crystal's structure and ground state.", "The ground state's band edges weren't searched for again with spin–orbit coupling, so its gap with that may be too wide."]}, "run_times": {"this_property": ["HSE06 single point with band energies (20 atoms, 24 k-points, bands at 3 k-points): 47 s on 32 vCPUs (AMD EPYC).", "r²SCAN+rVV10 single point with independent-particle optics (20 atoms, 64 k-points, 283 bands, k·p interpolation between the k-points): 74 s on 16 vCPUs (AMD EPYC).", "r²SCAN+rVV10 single point with independent-particle optics (20 atoms, 64 k-points, 1 k-point for the optics, 72 empty bands): 31 s on 16 vCPUs (AMD EPYC).", "Together these used 53 vCPU-minutes."]}}